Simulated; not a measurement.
{"material": "amorphous SiO₂/largely crystalline HfO₂ with an oxide layer of 50% In and 50% Sc", "family": "dipole layers between amorphous silica and largely crystalline hafnia", "design": {"dopant": "In", "codopant": "Sc", "share": 50}, "added_cations_1e14_per_cm2": {"In": 3.63, "Sc": 3.63}, "method": "Learned potentials made this structure. NEP89 quenched the two films, and PET-MAD relaxed them, and then, with every mass set to 25 u, melted the middle of the stack at 5000 K, held it at 3200 K for 4.5 ps, cooled it to 1400 K in 9 ps and then to 100 K, and relaxed it. r²SCAN at 500 eV (PAW, Γ point, dipole correction) then relaxed it for up to 12 steps, towards 0.12 eV/Å. Atoms tagged 0 stayed where the potentials put them, and those tagged 2 moved as one body. The undoped stacks' and crystalline oxides' values were calculated beforehand in the DFT code, with the same PAW files. A threshold shift is the vacuum step of a blank, which is the same stack with a layer of HfO₂, less this stack's.", "check_against_measurements": "This method missed its check: for six elements, differences between mean shifts were 0.32 V off, where 0.25 was allowed and predicting no change gives 0.44. That supports a large change's direction, and not its size. The other quantities are unchecked. No measured shift was compared for In. Measured with Sc alone, in other stacks: −0.05 V for a whole film of its oxide, with fixed charge taken out (Adachi et al., ECS Transactions 11(4), 157, 2007).", "limits": "There is no silicon channel, gate metal or fixed charge, and the layer was put at the interface by hand. The potentials have no explicit long-range electrostatics. PET-MAD's energies favour large dipoles more than r²SCAN's do, so it probably exaggerates differences between layers. The slab's free faces can set its gap. The melt's height is fixed by an assumed volume for each oxide, which the added thickness mostly repeats.", "note": "This is one small glass. Its step scatters from glass to glass by 0.6 to 1.2 V, depending on the layer, so only the mean of many is a prediction. A state's shares are as the DFT code divides it among the atoms, and another division would give other shares.", "zero_of_the_shifts": "The blank only adds HfO₂ to HfO₂, which should shift nothing, yet its vacuum step lies 0.26 ± 0.05 V from that of the stack with no layer, for an unknown cause. So the zero of these shifts is unsure by about that much, and those from the blank were mostly more negative than the measured ones. This layer's mean shift is negative from the blank and positive from the stack with no layer, so the calculation doesn't show which way it moves a threshold.", "threshold_shift_of_all_cells_V": {"mean": -0.08, "standard_error": 0.066, "cells": 127, "mean_from_the_stack_with_no_layer": 0.192}, "r2SCAN": {"vacuum_step_hafnia_less_silica_eV": -0.836, "slab_gap_eV": 3.506, "highest_filled_state_shares": {"O": 0.95, "Si": 0.01, "Hf": 0.03, "Sc": 0.0, "In": 0.01}, "lowest_empty_state_shares": {"O": 0.53, "Si": 0.05, "Hf": 0.01, "Sc": 0.03, "In": 0.38}, "threshold_shift_V": -0.787, "largest_force_left_eV_per_angstrom": 0.113, "dopants": {"In": {"effective_coordination_number": 4.73, "oxygen_bond_angstrom": 2.133, "share_of_its_oxygens_on_Si": 0.78, "share_of_its_oxygens_on_Hf": 0.22}, "Sc": {"effective_coordination_number": 4.96, "oxygen_bond_angstrom": 2.092, "share_of_its_oxygens_on_Si": 0.39, "share_of_its_oxygens_on_Hf": 0.5}}, "Si_O_Si_bridges": 41, "oxygens_on_one_Si": 14, "O_O_bonds": 0}, "structure_from_the_learned_potentials": {"cell_angstrom": [10.5, 10.5, 28.0], "elements": "O Si O Si O O O Si Si Si Si O O O O O O O Si O O O O O O O O Si Si O O O Si Si Si Si O O O O O Si O Si Si O O Si O O O Si Si Si O O Si O O O O O O O O O O Si Si O O Si O O O O Hf O Hf O Hf O O O O O O O Hf O O O O Hf O Hf Hf Hf Hf Hf O O O O O O O O Hf Hf O O O O O O O O Hf Hf O O Hf O Hf O O Hf O Hf O Hf O O Hf O Hf O Hf Hf O Hf O O O Sc Sc Sc O O O O O In O In O O O O O Sc In In", "tags": "11100011011101111000110011011101001011001111000111100000000100000100000112211211111112122112122122112222121111211122211212222222211211212212112211111111111111111111", "positions_angstrom": [[5.068, 5.963, 16.41], [3.904, 1.098, 11.988], [7.273, 1.721, 10.225], [8.991, 2.382, 6.104], [5.299, 9.043, 7.004], [9.316, 6.219, 5.018], [5.181, 6.662, 11.456], [10.451, 10.283, 10.041], [4.609, 7.704, 7.587], [0.359, 4.633, 10.274], [7.112, 0.958, 11.67], [3.306, 10.131, 12.395], [9.418, 9.768, 7.366], [1.52, 0.064, 9.94], [6.911, 5.723, 9.503], [0.396, 5.711, 11.599], [4.303, 5.143, 9.364], [3.86, 3.095, 7.892], [1.38, 1.75, 6.464], [6.755, 5.609, 5.011], [0.953, 1.34, 13.417], [4.858, 7.646, 9.166], [10.026, 8.776, 5.018], [5.055, 3.831, 5.752], [4.617, 7.734, 14.402], [9.325, 0.714, 9.326], [8.08, 2.36, 7.458], [5.392, 6.257, 9.91], [9.622, 6.161, 12.602], [8.747, 4.86, 12.967], [10.437, 7.407, 7.216], [5.527, 1.01, 12.032], [5.292, 5.45, 5.685], [2.692, 6.386, 6.036], [2.676, 0.928, 9.205], [8.342, 5.941, 8.644], [2.976, 6.257, 19.056], [9.666, 5.364, 9.385], [0.071, 2.704, 6.377], [8.96, 0.892, 5.4], [1.793, 4.445, 9.452], [1.988, 2.453, 13.953], [10.405, 3.208, 10.852], [8.959, 9.129, 12.3], [9.948, 10.167, 5.868], [8.339, 5.241, 7.204], [8.464, 3.611, 5.186], [7.853, 1.278, 8.748], [10.178, 10.052, 11.63], [8.918, 7.519, 11.99], [3.467, 2.203, 13.166], [4.161, 2.634, 6.37], [5.199, 0.071, 7.519], [8.218, 5.172, 5.584], [0.951, 0.298, 5.865], [2.693, 2.35, 5.698], [10.4, 7.28, 5.585], [2.547, 5.174, 7.129], [3.906, 0.121, 8.497], [10.335, 8.733, 9.563], [8.208, 7.57, 8.485], [5.4, 6.366, 7.052], [3.919, 6.022, 5.001], [6.625, 0.3, 8.226], [1.715, 1.569, 8.027], [3.378, 1.64, 10.519], [4.995, 1.237, 6.392], [9.597, 8.398, 8.216], [3.162, 4.442, 8.456], [3.12, 7.67, 6.93], [1.366, 6.71, 5.184], [4.114, 6.465, 15.228], [2.509, 6.584, 15.722], [1.912, 9.782, 22.994], [1.913, 6.284, 22.999], [1.288, 3.875, 13.56], [3.971, 4.486, 18.847], [1.91, 2.781, 22.995], [6.901, 9.892, 17.357], [4.789, 3.565, 17.227], [4.293, 1.12, 18.922], [2.617, 8.359, 17.87], [0.068, 8.018, 17.11], [5.498, 6.167, 19.175], [2.72, 0.706, 17.748], [4.317, 4.534, 20.985], [8.069, 1.302, 17.116], [9.567, 4.54, 20.984], [3.063, 8.033, 22.57], [5.577, 0.94, 17.415], [0.251, 9.75, 19.244], [9.57, 8.032, 20.986], [7.87, 6.538, 15.473], [3.059, 1.032, 22.567], [6.838, 1.035, 21.182], [1.527, 6.37, 17.594], [0.477, 9.782, 21.465], [5.728, 6.284, 21.469], [4.293, 7.892, 18.873], [9.399, 8.106, 18.888], [9.564, 1.038, 20.982], [1.592, 4.534, 21.18], [9.603, 9.786, 22.933], [9.601, 2.786, 22.935], [0.235, 6.358, 19.293], [9.605, 6.284, 22.941], [8.175, 9.952, 18.979], [0.259, 2.87, 19.172], [1.331, 9.773, 17.227], [9.276, 4.652, 18.769], [6.842, 4.535, 21.179], [5.55, 2.778, 19.379], [0.216, 1.072, 17.275], [1.448, 9.681, 15.3], [4.313, 1.033, 20.985], [7.164, 6.283, 22.998], [4.354, 9.785, 22.943], [9.284, 2.914, 14.877], [6.687, 2.775, 17.584], [8.309, 1.034, 22.567], [2.293, 4.464, 17.535], [4.354, 6.281, 22.938], [8.313, 8.033, 22.569], [1.597, 8.033, 21.179], [3.06, 4.531, 22.569], [7.161, 2.786, 22.996], [6.844, 8.032, 21.181], [5.724, 2.785, 21.469], [7.163, 9.782, 22.996], [9.359, 1.159, 18.801], [5.109, 9.777, 19.404], [5.725, 9.783, 21.47], [7.698, 4.532, 17.154], [8.193, 6.338, 18.971], [0.474, 2.784, 21.466], [8.222, 2.882, 19.051], [8.311, 4.534, 22.568], [1.588, 1.033, 21.178], [1.677, 2.534, 17.656], [0.476, 6.285, 21.469], [2.963, 2.72, 19.228], [6.841, 6.506, 17.304], [4.319, 8.039, 20.988], [4.351, 2.783, 22.937], [10.297, 5.068, 17.011], [9.028, 4.863, 15.343], [9.003, 8.184, 15.468], [7.946, 1.426, 14.972], [8.1, 8.155, 17.319], [7.644, 9.873, 15.489], [9.56, 9.256, 13.793], [8.007, 1.655, 12.825], [10.25, 6.467, 14.13], [9.78, 2.941, 12.788], [3.897, 5.14, 14.207], [4.497, 3.383, 15.185], [5.633, 8.262, 17.411], [2.49, 2.512, 15.513], [2.048, 7.781, 12.87], [7.592, 9.854, 11.756], [6.393, 2.593, 15.363], [1.261, 9.714, 13.41], [4.069, 8.062, 12.458], [1.8, 5.902, 13.744]]}, "structure_after_r2SCAN": {"cell_angstrom": [10.5, 10.5, 28.0], "elements": "O Si O Si O O O Si Si Si Si O O O O O O O Si O O O O O O O O Si Si O O O Si Si Si Si O O O O O Si O Si Si O O Si O O O Si Si Si O O Si O O O O O O O O O O Si Si O O Si O O O O Hf O Hf O Hf O O O O O O O Hf O O O O Hf O Hf Hf Hf Hf Hf O O O O O O O O Hf Hf O O O O O O O O Hf Hf O O Hf O Hf O O Hf O Hf O Hf O O Hf O Hf O Hf Hf O Hf O O O Sc Sc Sc O O O O O In O In O O O O O Sc In In", "tags": "11100011011101111000110011011101001011001111000111100000000100000100000112211211111112122112122122112222121111211122211212222222211211212212112211111111111111111111", "positions_angstrom": [[5.088, 6.134, 16.269], [3.987, 1.224, 11.898], [7.302, 1.804, 10.153], [8.991, 2.382, 6.104], [5.299, 9.043, 7.004], [9.316, 6.219, 5.018], [5.228, 6.669, 11.436], [10.492, 10.334, 9.964], [4.609, 7.704, 7.587], [0.381, 4.688, 10.213], [7.17, 1.055, 11.598], [3.401, 10.256, 12.276], [9.418, 9.768, 7.366], [1.565, 0.096, 9.937], [6.921, 5.7, 9.485], [0.438, 5.807, 11.484], [4.316, 5.141, 9.349], [3.86, 3.095, 7.892], [1.38, 1.75, 6.464], [6.755, 5.609, 5.011], [1.052, 1.483, 13.221], [4.863, 7.641, 9.162], [10.026, 8.776, 5.018], [5.055, 3.831, 5.752], [4.745, 7.9, 14.242], [9.351, 0.749, 9.262], [8.08, 2.36, 7.458], [5.409, 6.246, 9.9], [9.666, 6.278, 12.48], [8.783, 4.983, 12.826], [10.437, 7.407, 7.216], [5.6, 1.141, 11.965], [5.292, 5.45, 5.685], [2.692, 6.386, 6.036], [2.702, 0.965, 9.192], [8.342, 5.941, 8.644], [3.088, 6.485, 18.789], [9.697, 5.414, 9.33], [0.071, 2.704, 6.377], [8.96, 0.892, 5.4], [1.812, 4.459, 9.428], [2.064, 2.602, 13.782], [10.401, 3.265, 10.753], [8.997, 9.243, 12.214], [9.948, 10.167, 5.868], [8.339, 5.241, 7.204], [8.464, 3.611, 5.186], [7.863, 1.287, 8.717], [10.199, 10.163, 11.542], [8.959, 7.639, 11.884], [3.567, 2.358, 13.038], [4.161, 2.634, 6.37], [5.199, 0.071, 7.519], [8.218, 5.172, 5.584], [0.951, 0.298, 5.865], [2.693, 2.35, 5.698], [10.4, 7.28, 5.585], [2.547, 5.174, 7.129], [3.906, 0.121, 8.497], [10.381, 8.772, 9.524], [8.208, 7.57, 8.485], [5.4, 6.366, 7.052], [3.919, 6.022, 5.001], [6.625, 0.3, 8.226], [1.715, 1.569, 8.027], [3.419, 1.747, 10.441], [4.995, 1.237, 6.392], [9.597, 8.398, 8.216], [3.162, 4.442, 8.456], [3.12, 7.67, 6.93], [1.366, 6.71, 5.184], [4.188, 6.638, 15.041], [2.574, 6.8, 15.478], [2.043, 10.022, 22.724], [2.044, 6.524, 22.728], [1.379, 4.019, 13.367], [4.082, 4.722, 18.57], [2.042, 3.022, 22.724], [6.952, 10.086, 17.181], [4.863, 3.711, 16.969], [4.404, 1.365, 18.657], [2.698, 8.583, 17.633], [0.136, 8.253, 16.853], [5.61, 6.406, 18.929], [2.811, 0.916, 17.545], [4.448, 4.775, 20.715], [8.158, 1.482, 16.909], [9.698, 4.78, 20.713], [3.194, 8.273, 22.3], [5.665, 1.162, 17.138], [0.363, 9.979, 18.979], [9.702, 8.272, 20.715], [7.909, 6.72, 15.262], [3.19, 1.273, 22.297], [6.969, 1.275, 20.911], [1.621, 6.593, 17.352], [0.608, 10.022, 21.195], [5.859, 6.524, 21.199], [4.381, 8.125, 18.614], [9.497, 8.324, 18.644], [9.695, 1.279, 20.712], [1.723, 4.775, 20.91], [9.734, 10.026, 22.663], [9.732, 3.027, 22.664], [0.348, 6.595, 19.036], [9.736, 6.524, 22.67], [8.292, 10.162, 18.758], [0.368, 3.1, 18.926], [1.434, 10.001, 16.99], [9.377, 4.861, 18.538], [6.973, 4.776, 20.909], [5.676, 3.014, 19.113], [0.319, 1.304, 17.019], [1.617, 9.882, 15.072], [4.444, 1.274, 20.714], [7.295, 6.524, 22.727], [4.485, 10.025, 22.672], [9.39, 3.064, 14.745], [6.795, 2.979, 17.336], [8.44, 1.275, 22.296], [2.386, 4.692, 17.28], [4.485, 6.522, 22.668], [8.444, 8.273, 22.299], [1.728, 8.274, 20.908], [3.191, 4.772, 22.298], [7.292, 3.026, 22.726], [6.975, 8.273, 20.91], [5.855, 3.025, 21.198], [7.294, 10.023, 22.725], [9.472, 1.373, 18.554], [5.278, 10.013, 19.107], [5.856, 10.023, 21.199], [7.783, 4.742, 16.928], [8.298, 6.543, 18.749], [0.605, 3.025, 21.195], [8.334, 3.093, 18.807], [8.442, 4.775, 22.298], [1.719, 1.274, 20.908], [1.782, 2.761, 17.428], [0.607, 6.525, 21.199], [3.084, 2.966, 18.978], [6.908, 6.7, 17.104], [4.45, 8.28, 20.717], [4.482, 3.024, 22.667], [10.374, 5.293, 16.775], [9.068, 5.026, 15.161], [9.047, 8.342, 15.311], [8.032, 1.563, 14.815], [8.144, 8.348, 17.131], [7.687, 10.047, 15.299], [9.648, 9.39, 13.678], [8.115, 1.753, 12.697], [10.326, 6.593, 13.975], [9.864, 3.056, 12.697], [3.975, 5.32, 14.014], [4.597, 3.547, 14.932], [5.691, 8.457, 17.133], [2.563, 2.689, 15.334], [2.13, 7.912, 12.642], [7.619, 9.947, 11.669], [6.522, 2.815, 15.131], [1.349, 9.843, 13.213], [4.166, 8.197, 12.318], [1.877, 6.045, 13.531]]}, "run_times": ["melt and quench of 2 cells with the learned potential PET-MAD, 64 runs (164 atoms): 2,557 to 7,213 s each on 4 vCPUs (AMD EPYC, Intel Xeon).", "r²SCAN relaxation, 128 runs (164 atoms): 101 to 719 s each on 16 vCPUs (AMD EPYC, Intel Xeon).", "HSE06 single point, 4 runs (164 atoms): 594 to 761 s each on 16 vCPUs (AMD EPYC, Intel Xeon)."]}